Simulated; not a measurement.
{"formula": "MgO", "space_group": "P6_3/mmc", "property": "elastic stiffness", "method": {"name": "r²SCAN, from the stresses under strains of about 1% with the atoms relaxed, at 0 K", "program": "dft", "known_error": "In our tests of r²SCAN on semiconductors and insulators without moments, the bulk modulus was typically 6% from the measured one (167 crystals), and the shear modulus 4%, mostly too high (57)."}, "notes": ["The constants are the independent ones, in Voigt's notation, with x along a and y in the plane of a and b.", "The first three moduli are a polycrystal's, as Hill's means of Reuss's and Voigt's bounds, and they give the sound speeds and the Debye temperature. The hydrostatic bulk modulus is a single crystal's, in the limit of zero pressure. The minimum conductivity is Cahill's estimate of what vibrations alone would carry in the same solid fully disordered, at high temperature, and isn't the crystal's.", "An elastically stable crystal can still have unstable vibrations.", "The remaining notes are on the crystal's structure and ground state.", "The gap in r²SCAN is typically 20 to 30% too narrow, by our tests."], "caution": "Some of these results are doubtful; see the notes after them.", "values": {"bulk_modulus_GPa": 138, "shear_modulus_GPa": 67.9, "young_modulus_GPa": 175, "poisson_ratio": 0.29, "elastically_stable": true, "elastic_constants_GPa": {"C11": 195, "C12": 131, "C13": 78.8, "C33": 274, "C44": 122}, "density_g_per_cm3": 3.04, "hydrostatic_bulk_modulus_GPa": 137, "bulk_modulus_bounds_GPa": [137, 138], "shear_modulus_bounds_GPa": [55.8, 80.1], "universal_anisotropy_index": 2.2, "bulk_over_shear_modulus": 2.03, "young_moduli_along_x_y_z_GPa": [104, 104, 236], "linear_compressibilities_along_x_y_z_per_TPa": [2.55, 2.55, 2.18], "longitudinal_sound_speed_km_per_s": 8.66, "transverse_sound_speed_km_per_s": 4.73, "mean_sound_speed_km_per_s": 5.27, "debye_temperature_K": 706, "minimum_lattice_thermal_conductivity_W_per_m_K": 2.0}, "measured": ["Measured on MgO (Fm-3m): Debye temperature 950 K (calorimetric, from low-temperature heat capacity).", "Measured on MgO (periclase, Fm-3m): Debye temperature 942 K.", "Measured on MgO (Fm-3m): Debye temperature 940 K (from elastic constants, low-temperature limit).", "Measured on MgO (rock salt, Fm-3m): Poisson's ratio 0.18 (293 K).", "Measured on MgO (cubic, Fm-3m): Young's modulus 300 GPa (polycrystal, 293 K).", "Measured on MgO (phase not stated): Young's modulus 310 GPa (single crystal, 298 K, whisker, along whisker axis).", "Measured on MgO (cubic, Fm-3m): Young's modulus 320 GPa.", "Measured on MgO (rock salt, Fm-3m): bulk modulus 162.8 GPa (single crystal, 300 K, Brillouin light scattering with XRD).", "Measured on MgO (halite, Fm-3m): bulk modulus 162 GPa.", "Measured on MgO (NaCl-type cubic, Fm-3m): bulk modulus 160 GPa (powder, 300 K, synchrotron XRD in diamond-anvil cell).", "Measured on MgO (Fm-3m): density 3.58 g/cm³ (Irtran 5).", "Measured on MgO (periclase, cubic, Fm-3m): density 3.6 g/cm³.", "Measured on MgO (periclase, Fm-3m): longitudinal speed of sound 9.68 km/s (298 K, isotropic average from elastic moduli).", "Measured on MgO (Fm-3m): longitudinal speed of sound 9.661 km/s.", "Measured on MgO (rock salt, Fm-3m): longitudinal speed of sound 9.708 km/s (298 K, Hill average of single-crystal elastic constants, ultrasonic pulse).", "Measured on MgO (periclase, Fm-3m): shear modulus 131 GPa (298 K, isotropic aggregate (VRH)).", "Measured on MgO (Fm-3m): shear modulus 128 GPa.", "Measured on MgO (Fm-3m): shear modulus 131 GPa.", "Measured on MgO (periclase, Fm-3m): transverse speed of sound 6.041 km/s (single crystal, 298 K, isotropic average from single-crystal data).", "Measured on MgO (Fm-3m): transverse speed of sound 5.76 km/s (293 K).", "Measured on MgO (rock salt, Fm-3m): transverse speed of sound 6.046 km/s (298 K, Hill average from single-crystal constants, ultrasonic pulse)."], "structure": {"cell": {"a": 3.484, "c": 4.186}, "sites": [["Mg", "2c", "1/3", "2/3", 0.25], ["O", "2d", "1/3", "2/3", 0.75]], "relaxed_in": "r²SCAN", "starting_structure": "a calculated one from the Open Quantum Materials Database"}, "ground_state": {"method": "r²SCAN", "program": "dft", "energy_above_hull_meV_per_atom": 62, "magnetic_order": "none"}, "notes_on_the_results": {"notes": ["The crystal is so anisotropic that its polycrystal's shear modulus, and what follows from that, is only a rough guide.", "The remaining notes are on the crystal's structure and ground state.", "The crystal lies 62 meV per atom above another structure of this formula, a measured one (COD 9006768) in space group Fm-3m."]}, "run_times": {"this_property": ["r²SCAN relaxation in a fixed cell for the elastic constants, 4 runs (4 atoms, 567 k-points): from 5 s (1 step) to 14 s (4 steps) on 4 vCPUs (AMD EPYC), summing to 37 s."]}}